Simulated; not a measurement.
{"formula": "CHAgO2", "space_group": "Pccn", "property": "Bader charges", "method": {"name": "r²SCAN+rVV10, with Bader's analysis of the density", "program": "our DFT code", "known_error": "In our tests on over 100 crystals, our DFT code's and VASP's mean charges of an element differed by 0.01 e in the median, and by about 0.3 e at most, in perchlorates, where our DFT code's match a calculation with all the electrons."}, "notes": ["A Bader charge is not an oxidation state: in a salt it's usually smaller, and in an alloy it also counts how the atoms share the space.", "Our own script averages the atoms' charges, and gives any maximum of the density on a bond between two like atoms of a non-metal or metalloid to those atoms.", "The remaining notes are on the crystal's structure and ground state.", "r²SCAN+rVV10 puts Cu's and Ag's filled d levels too high, so such a compound's gap is typically 0.8 to 1.5 eV too narrow, and can close."], "values": {"mean_charges_e": {"Ag": 0.69, "H": 0.09, "C": 1.69, "O": -1.23}, "mean_basin_volumes_Å3": {"Ag": 18.8, "H": 5.3, "C": 5.5, "O": 13.6}}, "structure": {"cell": {"a": 6.695, "b": 10.389, "c": 6.544}, "sites": [["Ag", "8e", 0.1069, 0.1143, 0.0424], ["H", "8e", 0.1396, 0.6508, 0.0348], ["C", "8e", 0.098, 0.6185, 0.88], ["O", "8e", 0.0147, 0.1919, 0.7221], ["O", "8e", 0.1665, 0.5126, 0.8213]], "relaxed_in": "r²SCAN+rVV10", "starting_structure": "a calculated one from the Materials Cloud three-dimensional crystals database, as copied in the data set Massive Atomic Diversity"}, "ground_state": {"method": "r²SCAN+rVV10", "program": "our DFT code", "energy_above_hull_meV_per_atom": 232, "magnetic_order": "none"}, "run_times": {"this_property": ["Our DFT code, r²SCAN+rVV10 single point with Bader charges (40 atoms, 90 k-points): 21 s on 16 vCPUs (AMD EPYC)."]}}